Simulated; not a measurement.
{"formula": "K2FeF4", "space_group": "I4/mmm", "property": "effective masses", "method": {"name": "r²SCAN+U without spin–orbit coupling or phonons, as the bare bands' conductivity masses, averaged over each edge's carriers at 300 K", "program": "The DFT code and BoltzTraP2 26.3.1"}, "notes": ["A carrier's mass is the harmonic mean over directions.", "The distance to the next band is the least at one k-point, among the states within 0.1 eV of the edge.", "The moments are held in their order, which a real crystal may have lost at 300 K. Another order, even of nearly the same energy, can halve or double a heavy mass.", "Values are capped at 50 mₑ. A heavier mass is only rough, and the interpolation's noise can make it far too light.", "These masses can depend strongly on the U, and with the same U two codes differed by a quarter in one of our tests. Real carriers in such a crystal may hop as small polarons, which are left out.", "The remaining notes are on the crystal's structure and ground state.", "In our tests on five chlorides and bromides, the gap in r²SCAN with a U was up to 1.5 eV too narrow. We have tested no fluoride, whose gap may be several eV too narrow.", "r²SCAN+U can choose the wrong magnetic order, or give one to a crystal that really has none."], "caution": "Some of these results are doubtful; see the notes after them.", "values": {"electron_mass_mₑ": 0.56, "electron_masses_by_direction_mₑ": {"in the ab plane": 0.54, "along c": 0.62}, "electron_density_of_states_mass_mₑ": 0.56, "effective_density_of_conduction_states_at_300_K_per_cm3": 1e+19, "distance_to_the_next_conduction_band_of_its_spin_eV": 0.5, "hole_mass_mₑ": "over 50", "hole_masses_by_direction_mₑ": {"in the ab plane": 39, "along c": "over 50"}, "hole_density_of_states_mass_mₑ": 24, "effective_density_of_valence_states_at_300_K_per_cm3": 2.9e+21, "distance_to_the_next_valence_band_of_its_spin_eV": 1.84}, "structure": {"cell": {"a": 4.175, "c": 12.849}, "sites": [["K", "4e", 0, 0, 0.3584], ["Fe", "2a", 0, 0, 0], ["F", "4c", 0, 0.5, 0], ["F", "4e", 0, 0, 0.1565]], "relaxed_in": "r²SCAN+U (U = 2.5 eV on Fe)", "starting_structure": "a calculated one from the Materials Cloud three-dimensional crystals database, as copied in the data set Massive Atomic Diversity"}, "ground_state": {"method": "r²SCAN+U", "program": "dft", "energy_above_hull_meV_per_atom": 0, "magnetic_order": "antiferromagnetic"}, "notes_on_the_results": {"notes": ["Holes: 39.3 mₑ in the ab plane and over 100000 along c, with a harmonic mean of 59. Their density-of-states mass, with all bands and valleys, is 23.7 mₑ. At the edge's own wavevector, the next band of its spin lies 1.95 eV lower. Among the states within 0.1 eV of the edge, that vertical distance falls to about 1.84 eV.", "The magnetic cell is twice as large as the crystal's primitive cell. That folds the bands, so the next band can be the same one, brought from another wavevector."], "on_the_method": {"known_error": "We have no test on magnets or on bands as narrow as its holes', whose masses depend strongly on the functional and the U, and whose real carriers often hop as small polarons."}}, "run_times": {"this_property": ["r²SCAN+U single point with band energies, 6 runs (14 atoms, 200 k-points, spin-polarised): from 9 s (bands at 1 k-point) to 40 s (bands at 320 k-points) on 16 vCPUs (AMD EPYC), summing to 2.2 min.", "BoltzTraP2, band interpolation and Boltzmann transport (14 atoms, 4 bands, 186 irreducible k-points): 5 s on 4 vCPUs (AMD EPYC).", "Together these used 36 vCPU-minutes."]}}